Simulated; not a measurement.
{"material": "amorphous Y₀.₆Ga₀.₄O₁.₅ on monolayer MoTe₂", "family": "amorphous insulators on monolayer channels", "design": {"channel": "MoTe2", "host": "Y", "guest": "Ga", "share": 0.4, "nitrogen": 0}, "what": "one cell of amorphous Y₀.₆Ga₀.₄O₁.₅", "formula": "Ga17Y25O63", "method": "Quenched from the melt with the learned potential PET-MAD, which also gave the vibrations, and relaxed with its cell in r²SCAN (our DFT code). The gap with vibrations is from one snapshot, so its difference from the gap at rest is noisy. A gap is at Γ. It passes over one filled level for every 20 anions, and up to as many empty ones that are spread over fewer than ten atoms. The optical permittivity is from r²SCAN in VASP.", "check_against_measurements": {"summary": "This method failed its check, against 20 barriers for holes by photoemission on MoS₂ and WS₂ of one or more layers. A change of insulator was 1.31 eV off (root mean square), where 0.5 was allowed and predicting no change gives 1.28. The values were 1.0 eV off, and the worst, one each of TiO₂ and ZnO, 2.5 eV. Three changes of channel on silica were 0.95 eV off, against 0.57. Six conduction edges by internal photoemission were from 0.4 eV too low to 1.4 eV too high. These figures are from before hydrogen was tethered to the anions in the melt. The channel's gap, which the barrier for electrons subtracts, is unchecked, as are the density, the permittivity and the bonds.", "properties": {}}, "caveats": ["By our own rule, a cell is partly crystallised if its cations' strongest Bragg peak is over half a perfect crystal's. Glassy ones have 0.15 to 0.4 of it, and some lie between.", "The hybrid's gaps of these glasses can miss those of real films by about 2 eV either way. Silica's is 9.9 eV against a measured 8.9 (Afanas'ev and Stesmans, 2000)."], "quench_ps": 13.8, "partly_crystallised": false, "density_g_cm3": 5.132, "optical_permittivity_zz": 3.723, "gap_ev": {"r2scan": 3.63, "hse06": 4.672, "dielectric_dependent_pbe0": 5.583, "dielectric_dependent_pbe0_with_vibrations": 5.316}, "cations": {"Ga": {"anions_around": 4.118, "median_bond_angstrom": 1.856}, "Y": {"anions_around": 6.76, "median_bond_angstrom": 2.311}}, "largest_force_left_ev_angstrom": 0.052, "structure_from_learned_potential": {"lattice_angstrom": [[11.271, 0.0, 0.0], [0.0, 11.271, 0.0], [0.0, 0.0, 11.271]], "sites_fractional": [["O", 0.909, 0.5209, 0.5697], ["O", 0.7553, 0.8937, 0.0225], ["O", 0.8705, 0.1688, 0.5898], ["O", 0.8831, 0.4387, 0.8234], ["O", 0.7539, 0.4849, 0.2837], ["O", 0.1168, 0.4221, 0.7856], ["Y", 0.7049, 0.8314, 0.8486], ["Y", 0.3626, 0.9397, 0.3552], ["Y", 0.1276, 0.0547, 0.8426], ["O", 0.8419, 0.752, 0.7395], ["Y", 0.587, 0.8971, 0.1291], ["O", 0.7621, 0.9552, 0.5505], ["O", 0.2687, 0.5747, 0.2509], ["Y", 0.2764, 0.31, 0.8645], ["Y", 0.4003, 0.8868, 0.8344], ["O", 0.435, 0.2476, 0.9911], ["Ga", 0.4989, 0.577, 0.8458], ["Y", 0.7611, 0.5842, 0.6596], ["O", 0.917, 0.6385, 0.115], ["O", 0.5642, 0.1147, 0.66], ["Ga", 0.7356, 0.4284, 0.8882], ["Ga", 0.7649, 0.5858, 0.1504], ["Y", 0.6948, 0.2549, 0.6125], ["O", 0.6942, 0.1565, 0.032], ["O", 0.1901, 0.667, 0.015], ["O", 0.403, 0.3203, 0.7047], ["Ga", 0.9886, 0.8026, 0.6979], ["O", 0.9139, 0.2699, 0.0464], ["O", 0.3631, 0.5038, 0.9061], ["O", 0.2217, 0.0621, 0.2476], ["Ga", 0.1227, 0.8022, 0.9549], ["O", 0.6641, 0.3068, 0.8067], ["O", 0.5117, 0.9733, 0.9697], ["O", 0.3062, 0.2768, 0.1976], ["Y", 0.2306, 0.5989, 0.7676], ["O", 0.5197, 0.6493, 0.3836], ["Ga", 0.0423, 0.4578, 0.6416], ["O", 0.0973, 0.7398, 0.8011], ["O", 0.4129, 0.7897, 0.2034], ["Ga", 0.4628, 0.4323, 0.6072], ["O", 0.0636, 0.7822, 0.548], ["O", 0.9783, 0.1772, 0.8508], ["O", 0.5249, 0.899, 0.4702], ["Y", 0.8331, 0.0801, 0.3816], ["Y", 0.3615, 0.1467, 0.6186], ["Ga", 0.6059, 0.9706, 0.596], ["Ga", 0.2177, 0.835, 0.5652], ["O", 0.3124, 0.763, 0.4457], ["O", 0.6678, 0.18, 0.4361], ["O", 0.4278, 0.1229, 0.4143], ["Y", 0.3421, 0.0717, 0.0563], ["O", 0.8708, 0.2556, 0.3026], ["Ga", 0.3019, 0.1913, 0.333], ["Y", 0.9215, 0.4285, 0.3843], ["O", 0.6813, 0.9845, 0.2848], ["O", 0.95, 0.0367, 0.1795], ["O", 0.19, 0.184, 0.7142], ["O", 0.1088, 0.3981, 0.0174], ["O", 0.0828, 0.3895, 0.2692], ["O", 0.1904, 0.1692, 0.9876], ["O", 0.7576, 0.0184, 0.8078], ["O", 0.4856, 0.7208, 0.929], ["Y", 0.0809, 0.2466, 0.1435], ["Ga", 0.5683, 0.1223, 0.3175], ["O", 0.6587, 0.5689, 0.8304], ["O", 0.3093, 0.7792, 0.69], ["O", 0.559, 0.8607, 0.7139], ["O", 0.481, 0.4873, 0.1615], ["Y", 0.7536, 0.2976, 0.1535], ["O", 0.0024, 0.9689, 0.6993], ["Ga", 0.0179, 0.7464, 0.3897], ["Y", 0.894, 0.832, 0.1459], ["O", 0.035, 0.591, 0.3526], ["Y", 0.0748, 0.165, 0.5591], ["O", 0.8763, 0.8181, 0.3498], ["O", 0.2452, 0.9159, 0.953], ["O", 0.4397, 0.5748, 0.6904], ["Y", 0.5719, 0.1478, 0.8769], ["Y", 0.5666, 0.4612, 0.351], ["O", 0.4005, 0.4416, 0.4573], ["O", 0.669, 0.7, 0.5509], ["Ga", 0.0748, 0.9887, 0.2788], ["O", 0.0444, 0.3499, 0.5185], ["Y", 0.3743, 0.6289, 0.073], ["O", 0.2576, 0.9883, 0.5332], ["O", 0.6959, 0.7299, 0.192], ["O", 0.6257, 0.4322, 0.5609], ["O", 0.5663, 0.2766, 0.2401], ["O", 0.3708, 0.0779, 0.8119], ["Y", 0.8615, 0.0775, 0.9822], ["Ga", 0.8514, 0.0287, 0.6734], ["Y", 0.4774, 0.7282, 0.5705], ["Ga", 0.4486, 0.3306, 0.1328], ["O", 0.1793, 0.5439, 0.5929], ["Ga", 0.3727, 0.6763, 0.3195], ["Y", 0.6904, 0.796, 0.3875], ["O", 0.7226, 0.4624, 0.0469], ["O", 0.2358, 0.2466, 0.4664], ["O", 0.0226, 0.0473, 0.4188], ["Y", 0.0906, 0.5523, 0.1515], ["Ga", 0.9927, 0.3416, 0.9016], ["O", 0.0997, 0.8285, 0.2677], ["Y", 0.2066, 0.4486, 0.4204], ["O", 0.999, 0.9034, 0.9777], ["O", 0.4648, 0.0362, 0.2077]]}, "structure_after_r2scan": {"lattice_angstrom": [[11.484, -0.236, -0.137], [-0.236, 11.153, -0.125], [-0.137, -0.125, 11.162]], "sites_fractional": [["O", 0.903, 0.5072, 0.5709], ["O", 0.7531, 0.895, 0.0176], ["O", 0.8754, 0.1708, 0.5904], ["O", 0.878, 0.4443, 0.827], ["O", 0.7532, 0.4884, 0.29], ["O", 0.1102, 0.4206, 0.7808], ["Y", 0.7124, 0.8238, 0.84], ["Y", 0.3672, 0.9336, 0.3568], ["Y", 0.1213, 0.0492, 0.8477], ["O", 0.8496, 0.7495, 0.734], ["Y", 0.5864, 0.8969, 0.126], ["O", 0.7578, 0.9554, 0.5482], ["O", 0.2651, 0.571, 0.2477], ["Y", 0.2725, 0.3091, 0.8651], ["Y", 0.4017, 0.8865, 0.8375], ["O", 0.4313, 0.2514, 0.9945], ["Ga", 0.5022, 0.5806, 0.85], ["Y", 0.7613, 0.5794, 0.6584], ["O", 0.9124, 0.6379, 0.1157], ["O", 0.5671, 0.1184, 0.6633], ["Ga", 0.7345, 0.4392, 0.8923], ["Ga", 0.7617, 0.5889, 0.1568], ["Y", 0.7025, 0.2567, 0.6191], ["O", 0.6907, 0.1547, 0.0286], ["O", 0.1889, 0.6641, 0.0103], ["O", 0.401, 0.3183, 0.7094], ["Ga", 0.9933, 0.8017, 0.6915], ["O", 0.9061, 0.2812, 0.0444], ["O", 0.3637, 0.5044, 0.905], ["O", 0.23, 0.0515, 0.252], ["Ga", 0.1227, 0.7988, 0.9536], ["O", 0.6593, 0.3144, 0.8098], ["O", 0.5019, 0.9834, 0.9784], ["O", 0.3071, 0.2752, 0.2051], ["Y", 0.233, 0.5993, 0.769], ["O", 0.5248, 0.6504, 0.3834], ["Ga", 0.0426, 0.4594, 0.6348], ["O", 0.1028, 0.7407, 0.7928], ["O", 0.4155, 0.7854, 0.2047], ["Ga", 0.4635, 0.4278, 0.6107], ["O", 0.0661, 0.7804, 0.5423], ["O", 0.9803, 0.1773, 0.8546], ["O", 0.5269, 0.8981, 0.4719], ["Y", 0.8323, 0.0831, 0.3843], ["Y", 0.3611, 0.1401, 0.6206], ["Ga", 0.6073, 0.9733, 0.6011], ["Ga", 0.2233, 0.8206, 0.5621], ["O", 0.3169, 0.7525, 0.4435], ["O", 0.6721, 0.1828, 0.4408], ["O", 0.4308, 0.1261, 0.4207], ["Y", 0.3414, 0.072, 0.0633], ["O", 0.8624, 0.254, 0.2987], ["Ga", 0.3048, 0.1871, 0.3391], ["Y", 0.9222, 0.4274, 0.3808], ["O", 0.6822, 0.9869, 0.2845], ["O", 0.9633, 0.046, 0.1649], ["O", 0.1926, 0.1764, 0.7197], ["O", 0.1086, 0.399, 0.0142], ["O", 0.0799, 0.3895, 0.2656], ["O", 0.1938, 0.1685, 0.9896], ["O", 0.7653, 0.0143, 0.8024], ["O", 0.4852, 0.7243, 0.9359], ["Y", 0.0757, 0.2463, 0.1351], ["Ga", 0.568, 0.1252, 0.323], ["O", 0.6618, 0.583, 0.834], ["O", 0.3147, 0.7717, 0.6889], ["O", 0.5601, 0.8618, 0.7186], ["O", 0.4768, 0.4931, 0.1699], ["Y", 0.7475, 0.2991, 0.1519], ["O", 0.0028, 0.9701, 0.6917], ["Ga", 0.0113, 0.7505, 0.3829], ["Y", 0.8922, 0.8334, 0.1403], ["O", 0.0299, 0.5935, 0.3485], ["Y", 0.0764, 0.1667, 0.5617], ["O", 0.8746, 0.8248, 0.3499], ["O", 0.2447, 0.9166, 0.9513], ["O", 0.4447, 0.5735, 0.6933], ["Y", 0.56, 0.1551, 0.8776], ["Y", 0.5705, 0.4618, 0.3586], ["O", 0.4015, 0.4451, 0.4586], ["O", 0.6704, 0.6984, 0.555], ["Ga", 0.0772, 0.9925, 0.2738], ["O", 0.0483, 0.3493, 0.5101], ["Y", 0.3695, 0.6262, 0.0725], ["O", 0.2639, 0.9765, 0.5301], ["O", 0.6969, 0.7337, 0.1915], ["O", 0.6233, 0.4285, 0.5656], ["O", 0.5652, 0.2801, 0.2432], ["O", 0.3767, 0.0743, 0.8073], ["Y", 0.8537, 0.0822, 0.9799], ["Ga", 0.8559, 0.0281, 0.6707], ["Y", 0.4811, 0.7248, 0.5712], ["Ga", 0.4453, 0.3338, 0.1398], ["O", 0.1792, 0.5468, 0.5902], ["Ga", 0.3797, 0.6668, 0.3183], ["Y", 0.6911, 0.8, 0.3908], ["O", 0.7108, 0.465, 0.0507], ["O", 0.2371, 0.2431, 0.471], ["O", 0.0226, 0.054, 0.4115], ["Y", 0.0863, 0.556, 0.1515], ["Ga", 0.9884, 0.3471, 0.8981], ["O", 0.086, 0.8289, 0.2553], ["Y", 0.2089, 0.4436, 0.4172], ["O", 0.9987, 0.8929, 0.9715], ["O", 0.4674, 0.0336, 0.2136]]}, "run_times": ["r²SCAN and HSE06 on the channel in our DFT code, 2 runs (3 to 12 atoms): 17 to 235 s each on 16 vCPUs (AMD EPYC, Intel Xeon).", "melt, quench and vibrations of the glass with PET-MAD, 6 runs (105 atoms): 2,072 to 2,583 s each on 4 vCPUs (AMD EPYC).", "r²SCAN relaxation of the glass in our DFT code, 6 runs (105 atoms): 153 to 570 s each on 16 vCPUs (AMD EPYC, Intel Xeon).", "levels of the glass in our DFT code, once with HSE06 and twice with dielectric-dependent PBE0, 6 runs (105 atoms): 259 to 563 s each on 16 vCPUs (AMD EPYC, Intel Xeon).", "melt and quench of the film with PET-MAD, 16 runs (157 atoms): 2,466 to 3,402 s each on 4 vCPUs (AMD EPYC).", "relaxation of the sheet on the film with PET-MAD and D3, 16 runs (193 atoms): 459 to 888 s each on 4 vCPUs (AMD EPYC, Intel Xeon).", "r²SCAN+rVV10 relaxation of the stack in our DFT code, 15 runs (193 atoms): 101 to 223 s each on 16 vCPUs (AMD EPYC, Intel Xeon).", "r²SCAN+rVV10 relaxation of the stack in our DFT code, with no result as it stopped with an error, 2 runs: 400 to 484 s each on 16 vCPUs (AMD EPYC)."]}